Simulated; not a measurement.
{"material": "Mo(110) on Sr₂TiO₄(001) (K₂NiF₄ structure)", "family": "metal films on oxides and halides", "design": {"metal": "Mo(110)", "substrate": "Sr2TiO4(001)"}, "interface": "Mo(110) on Sr₂TiO₄(001) (K₂NiF₄ structure)", "metal_structure": "bcc", "model": "A clean film on a clean face, at 0 K. It is strained to a common cell with at least six of its atoms to a layer, and never to a smaller one or a multiple of that, even where the two lattices match, so it usually meets the face at many different sites. The work of adhesion is the work to part them, or twice the metal's surface energy if that is less. The contact angle follows from it by the Young–Dupré equation.", "method": "r²SCAN+rVV10 with PAW at 450 eV, in the DFT code. The learned potential PET-MAD searched for the face's reconstruction and the film's placing, and DFT relaxed the lowest that it found, with the ceramic's lower half held and the film's outer layers rigid. There is no dipole correction. Each material's crystal and surface energy, and an insulator's band edges, were calculated once beforehand, and aren't among this design's timed runs.", "check_against_measurements": {"summary": "The work of adhesion was compared with published wetting, mostly read at second hand (Harding 1970, Ogino 1973, Li 1992, Gladkikh 2015, and others). Nearly all is of liquid drops, whose works were divided by 0.78, the median ratio of the liquids' measured tensions to the calculated surface energies. On 46 pairs, changes were 0.73 J/m² off, against 0.84 for predicting none, but changes of substrate alone were no better than predicting none, and Fe, Co and Ni on silica came out about 1 J/m² too low. So the least change is supported only for a change of metal. A single contact angle, fitted to all pairs, does better, at 0.60. Pairs that reacted in the laboratory were left out, though some are allowed here, such as Ti on MgO. The angle was not scored, and the height and the barrier are unchecked. Three pairs that were found later, on Y₂O₃ and BaTiO₃, were missed by 0.4 to 0.6 J/m², and leave those figures nearly as they are. Only 16 of the listed crystals were compared, so the rest are unchecked, as are films of Sb, Bi and compounds.", "properties": {"work of adhesion": {"bar": "missed, with an error in a change of 0.73 J/m² where at most 0.45 was allowed, and 73% of signs right where 80% were needed", "least_change_taken_as_resolved": "0.8 J/m²"}}, "failed": {"a work of adhesion's change between two substrates": "an error in a change of 0.68 J/m², against a bar of 0.45 and 0.60 for predicting no change"}}, "warnings": ["A barrier below about 1 eV may be no barrier at all, since r²SCAN's Fermi level stops near its own conduction edge, which lies up to 0.8 eV below HSE06's.", "There is no Hubbard U, and no spin unless the metal is a magnet, so electrons that pass to the oxide's cations are poorly described."], "caution": "Some of these results are doubtful; see the notes after them.", "work_of_adhesion_J_per_m2": 1.25, "work_to_part_J_per_m2": 1.25, "work_to_part_before_sides_relax_J_per_m2": 2.73, "work_to_part_by_PET_MAD_J_per_m2": 0.91, "given_back_as_sides_relax_J_per_m2": {"film": 0.67, "ceramic": 0.81}, "contact_angle_degrees": 129, "metal_surface_energy_J_per_m2": 3.37, "ceramic_surface_energy_mean_of_both_faces_J_per_m2": 0.91, "first_layer_above_highest_ceramic_atom_angstrom": 2.44, "first_layer_to_nearest_ceramic_atom": {"Mo–O": {"least_angstrom": 1.9, "mean_angstrom": 3.19, "film_atoms": 9, "film_atoms_near_the_least": 2, "near_means_within_angstrom": 0.35}, "Mo–Sr": {"least_angstrom": 3.31, "mean_angstrom": 3.47, "film_atoms": 9, "film_atoms_near_the_least": 8, "near_means_within_angstrom": 0.35}, "Mo–Ti": {"least_angstrom": 4.63, "mean_angstrom": 5.26, "film_atoms": 9, "film_atoms_near_the_least": 2, "near_means_within_angstrom": 0.35}}, "in_the_top_angstrom_of_a_cell_of_the_bare_face": "1 O and 1 Sr", "area_angstrom2": 60.1, "film_principal_strains": [0.0065, -0.0511], "angle_as_laid_between_film_shortest_in_plane_bond_and_face_shortest_repeat_degrees": 0.0, "k_mesh": [3, 3, 1], "electron_barrier_with_HSE06_edges_eV": -0.08, "ceramic_HSE06_gap_on_its_mesh_eV": 3.54, "barrier_range_over_the_middle_atoms_eV": 1.46, "barrier_definition": "The bulk's HSE06 conduction edge, lined up on the electrostatic potential at the slab's middle atoms, less the slab's r²SCAN+rVV10 Fermi level. The range is the span of those atoms' line-ups. That span is between single sites of a thin, relaxed slab, and isn't the mean's error. In 173 test designs the innermost atoms alone moved the mean by at most about 0.25 eV.", "bulk_HSE06_and_r2SCAN_edges_seconds_on_16_CPUs": 85, "crystals": ["Sr₂TiO₄ is indexed in I4/mmm, with a = 3.875 Å, c = 12.558 Å, as DFT relaxed it. It started from the Crystallography Open Database's entry 1517788, which PET-MAD relaxed first."], "structure_relaxed_by_PET_MAD": {"cell_angstrom": [[7.75, 0.0, 0.0], [0.0, 7.75, 0.0], [0.0, 0.0, 31.072]], "elements": ["O", "O", "O", "O", "Sr", "Sr", "Sr", "Sr", "Ti", "Ti", "Ti", "Ti", "O", "O", "O", "O", "O", "O", "O", "O", "Sr", "Sr", "Sr", "Sr", "O", "O", "O", "O", "O", "O", "O", "O", "Sr", "Sr", "Sr", "Sr", "Ti", "Ti", "Ti", "Ti", "O", "O", "O", "O", "O", "O", "O", "O", "Sr", "Sr", "Sr", "Sr", "O", "O", "O", "O", "Mo", "Mo", "Mo", "Mo", "Mo", "Mo", "Mo", "Mo", "Mo", "Mo", "Mo", "Mo", "Mo", "Mo", "Mo", "Mo", "Mo", "Mo", "Mo", "Mo", "Mo", "Mo", "Mo", "Mo", "Mo", "Mo", "Mo", "Mo", "Mo", "Mo", "Mo", "Mo", "Mo", "Mo", "Mo", "Mo"], "positions_angstrom": [[0.001, 0.003, 5.5], [0.001, 3.878, 5.5], [3.876, 0.003, 5.5], [3.876, 3.878, 5.5], [1.934, 1.934, 5.659], [1.934, 5.809, 5.659], [5.809, 1.934, 5.659], [5.809, 5.809, 5.659], [7.749, 7.748, 7.447], [7.749, 3.873, 7.447], [3.874, 7.748, 7.447], [3.874, 3.873, 7.447], [1.936, 7.747, 7.456], [1.936, 3.872, 7.456], [5.811, 7.747, 7.456], [5.811, 3.872, 7.456], [7.746, 1.936, 7.457], [7.746, 5.811, 7.457], [3.871, 1.936, 7.457], [3.871, 5.811, 7.457], [1.938, 1.938, 9.307], [1.938, 5.812, 9.307], [5.812, 1.938, 9.307], [5.812, 5.812, 9.307], [0.0, 0.0, 9.466], [0.0, 3.875, 9.466], [3.875, 0.0, 9.466], [3.875, 3.875, 9.466], [2.037, 1.904, 11.834], [1.947, 5.837, 11.801], [5.722, 1.971, 11.84], [5.819, 5.788, 11.8], [0.008, -0.119, 11.944], [0.0, 3.993, 11.945], [3.878, -0.115, 11.937], [3.885, 3.993, 11.936], [1.954, 1.944, 13.643], [1.955, 5.811, 13.893], [5.804, 1.931, 13.652], [5.808, 5.812, 13.893], [7.761, 1.942, 13.81], [7.759, 5.81, 13.776], [3.882, 1.935, 14.09], [3.884, 5.817, 13.8], [1.96, 7.802, 13.915], [1.96, 3.836, 13.815], [5.816, 7.791, 13.814], [5.802, 3.826, 13.916], [7.82, -0.054, 15.664], [7.69, 3.933, 15.664], [3.967, -0.055, 15.78], [3.793, 3.906, 15.782], [1.672, 2.204, 16.312], [1.944, 5.754, 15.727], [6.105, 1.714, 16.293], [5.829, 5.881, 15.725], [8.95, 7.585, 18.906], [6.476, 6.742, 18.805], [11.647, 5.832, 18.991], [9.21, 10.064, 18.174], [6.315, 9.346, 18.157], [11.609, 8.452, 18.989], [9.059, 4.917, 18.805], [6.586, 11.822, 18.907], [11.681, 10.954, 18.995], [10.341, 6.666, 21.09], [7.769, 5.827, 21.072], [5.196, 4.99, 21.09], [10.329, 9.26, 21.099], [7.774, 8.433, 21.012], [5.236, 7.592, 21.052], [10.298, 11.81, 21.048], [7.761, 10.97, 21.009], [5.207, 10.146, 21.098], [9.062, 7.545, 23.35], [6.479, 6.684, 23.35], [11.646, 5.823, 23.35], [9.062, 10.129, 23.35], [6.479, 9.268, 23.35], [11.646, 8.406, 23.35], [9.062, 4.962, 23.35], [6.479, 11.851, 23.35], [11.646, 10.99, 23.35], [10.354, 6.684, 25.572], [7.771, 5.823, 25.572], [5.187, 4.962, 25.572], [10.354, 9.268, 25.572], [7.771, 8.406, 25.572], [5.187, 7.545, 25.572], [10.354, 11.851, 25.572], [7.771, 10.99, 25.572], [5.187, 10.129, 25.572]]}, "structure_relaxed_by_DFT": {"cell_angstrom": [[7.75, 0.0, 0.0], [0.0, 7.75, 0.0], [0.0, 0.0, 31.072]], "elements": ["O", "O", "O", "O", "Sr", "Sr", "Sr", "Sr", "Ti", "Ti", "Ti", "Ti", "O", "O", "O", "O", "O", "O", "O", "O", "Sr", "Sr", "Sr", "Sr", "O", "O", "O", "O", "O", "O", "O", "O", "Sr", "Sr", "Sr", "Sr", "Ti", "Ti", "Ti", "Ti", "O", "O", "O", "O", "O", "O", "O", "O", "Sr", "Sr", "Sr", "Sr", "O", "O", "O", "O", "Mo", "Mo", "Mo", "Mo", "Mo", "Mo", "Mo", "Mo", "Mo", "Mo", "Mo", "Mo", "Mo", "Mo", "Mo", "Mo", "Mo", "Mo", "Mo", "Mo", "Mo", "Mo", "Mo", "Mo", "Mo", "Mo", "Mo", "Mo", "Mo", "Mo", "Mo", "Mo", "Mo", "Mo", "Mo", "Mo"], "positions_angstrom": [[0.001, 0.003, 5.5], [0.001, 3.878, 5.5], [3.876, 0.003, 5.5], [3.876, 3.878, 5.5], [1.934, 1.934, 5.659], [1.934, 5.809, 5.659], [5.809, 1.934, 5.659], [5.809, 5.809, 5.659], [7.749, 7.748, 7.447], [7.749, 3.873, 7.447], [3.874, 7.748, 7.447], [3.874, 3.873, 7.447], [1.936, 7.747, 7.456], [1.936, 3.872, 7.456], [5.811, 7.747, 7.456], [5.811, 3.872, 7.456], [7.746, 1.936, 7.457], [7.746, 5.811, 7.457], [3.871, 1.936, 7.457], [3.871, 5.811, 7.457], [1.938, 1.938, 9.307], [1.938, 5.812, 9.307], [5.812, 1.938, 9.307], [5.812, 5.812, 9.307], [0.0, 0.0, 9.466], [0.0, 3.875, 9.466], [3.875, 0.0, 9.466], [3.875, 3.875, 9.466], [2.035, 1.893, 11.804], [1.938, 5.843, 11.759], [5.722, 1.981, 11.805], [5.817, 5.784, 11.758], [0.01, -0.115, 11.938], [-0.005, 3.991, 11.938], [3.872, -0.108, 11.929], [3.883, 3.984, 11.929], [1.949, 1.944, 13.62], [1.95, 5.812, 13.857], [5.807, 1.931, 13.622], [5.807, 5.812, 13.856], [7.754, 1.938, 13.785], [7.753, 5.813, 13.738], [3.879, 1.937, 14.057], [3.878, 5.813, 13.754], [1.957, 7.797, 13.89], [1.949, 3.836, 13.766], [5.809, 7.789, 13.768], [5.801, 3.829, 13.887], [7.82, -0.064, 15.657], [7.686, 3.94, 15.657], [3.971, -0.059, 15.738], [3.786, 3.924, 15.743], [1.629, 2.226, 16.324], [1.936, 5.731, 15.682], [6.14, 1.669, 16.319], [5.82, 5.894, 15.681], [9.017, 7.556, 18.905], [6.476, 6.726, 18.856], [11.639, 5.826, 18.942], [9.198, 10.048, 18.216], [6.324, 9.351, 18.212], [11.608, 8.424, 18.971], [9.054, 4.927, 18.852], [6.512, 11.845, 18.906], [11.669, 10.988, 18.977], [10.348, 6.676, 21.099], [7.767, 5.826, 21.082], [5.186, 4.976, 21.102], [10.334, 9.262, 21.105], [7.768, 8.426, 21.028], [5.215, 7.571, 21.069], [10.318, 11.831, 21.072], [7.764, 10.975, 21.028], [5.198, 10.14, 21.106], [9.059, 7.548, 23.352], [6.475, 6.687, 23.352], [11.642, 5.826, 23.352], [9.059, 10.131, 23.352], [6.475, 9.27, 23.352], [11.642, 8.409, 23.352], [9.059, 4.964, 23.352], [6.475, 11.853, 23.352], [11.642, 10.992, 23.352], [10.35, 6.687, 25.575], [7.767, 5.826, 25.575], [5.184, 4.964, 25.575], [10.35, 9.27, 25.575], [7.767, 8.409, 25.575], [5.184, 7.548, 25.575], [10.35, 11.853, 25.575], [7.767, 10.992, 25.575], [5.184, 10.131, 25.575]]}, "notes_on_the_results": {"known_limit": "The size of a negative barrier is unsure. Such a value says only that this method finds no barrier, with r²SCAN+rVV10's Fermi level above even HSE06's bulk conduction edge. Electrons can then enter the ceramic and bend its bands over 1 to 3 nm, so the value depends on the depth at which it's read, which here is the middle of a thin slab. On TiO₂ and titanates, and less so on NaTaO₃ and WO₃, a negative value may come more from the line-up than from bending, as it depends on which atoms place the edge. Which atoms place the edge correctly wasn't established.", "warnings": ["The ceramic's top, from which the height is taken, is at its highest O, and 0.60 Å above the bare face's. Of the atoms in its outer 1 Å, 2 of 4 O have risen by 0.60 Å and 4 of 4 Sr have risen by 0.10 to 0.19 Å. The rest have kept their heights within 0.1 Å."]}, "run_times": ["search of a film's placings with PET-MAD (92 atoms): 49 s on 16 vCPUs (Intel Xeon).", "r²SCAN+rVV10 relaxation of a slab, 5 runs (36 to 92 atoms): 48 to 277 s each on 16 vCPUs (AMD EPYC, Intel Xeon).", "r²SCAN+rVV10 levels of a slab (92 atoms): 55 s on 16 vCPUs (Intel Xeon)."]}